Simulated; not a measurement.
{"series": "Guests making the same hops into vacancies of amorphous MoN, in which only the guest changes", "guest": "Pt", "host": "amorphous MoN", "what": "One Pt atom on a site of Mo, hopping into a vacancy of that site's element beside it. A real glass needn't diffuse by vacancies, which can close up, above all when it's warm.", "method": "Plane-wave PAW DFT in our DFT code, in neutral cells at the host's own lattice, with a Gaussian smearing of 0.1 eV and no vibrational terms. r²SCAN relaxed the atoms to about 0.025 eV/Å, and ran climbing-image elastic bands to 0.06, at the one k-point (¼, ¼, ¼) and without the program's default test that a top has only one unstable direction. Its energies are single points with a search for lower electronic states, on a shifted 2×2×2 mesh, with a smooth cutoff centred on 570 eV, and are extrapolated to no smearing. PBEsol and RPBE have the same structures, scaled to the host's volume in that functional, with no relaxation or search of their own, so a very low barrier can come out negative. They start from r²SCAN's state, or for a foreign guest from V to Ni afresh, with a moment on it.", "search": "The learned potential PET-MAD-S 1.6 tried 24 random vacancies, each with up to three of its nearest like atoms. 24 stayed open at both ends of a hop with a barrier, and each took its easiest such hop. r²SCAN ran 12 of them for the host's own atom, and these are among those that it confirmed. So they aren't a fair sample of all its sites, and probably favour that atom over a guest. A guest starts from that atom's band. The potential also relaxed three bowed paths for it, and r²SCAN ran the lowest that went another way, if that was about as low. Other neighbours' hops, and the vacancy's way back round the guest, weren't tried.", "definitions": "The substitution energy is that of exchanging a host atom for the guest, with both elements as reservoirs. It and the binding count from any lower state to which the host relaxed once its atom was put back (host_settled_by_eV). A vacancy's formation energy is against its own element too. The binding is positive where the guest makes the vacancy cheaper to form. The barrier is the path's top over its start. The activation over the host's own atom is the guest's barrier, less that atom's on the same hop and less the binding. An element's reference is its crystal, relaxed in each functional: face-centred cubic Pt; body-centred cubic Mo. A rate is (kT/h) exp(−barrier/kT), with that prefactor assumed, for a guest that is already at the start. It ignores the hop back, and so is no rate of diffusion. Neighbours lie within 0.45 Å of the sum of the two covalent radii. Charges and volumes are Bader's, and are null where the program warned of unstable basins at or beside the guest, and for Be, whose charges proved erratic. Moments are Hirshfeld's, and in a host that is otherwise no magnet a small one on the cell alone may be an artefact. atoms_near lists those within 3.6 Å of the guest, by their x, y and z from it in Å. band is at the one k-point, and gives each image's distance of the guest from its start in Å, and its energy in eV. Of the other bands, an unfinished one was usually stopped as too high, so its top is no saddle, and one to no well ends under 0.05 eV below its top. band's_warnings are the program's own codes. estimated_change_at_a_relaxed_volume_eV comes from the pressures and the bulk modulus, and isn't included in any value.", "lab_check": "This sort of host hasn't been checked. In metallic glasses, changes between guests in the main method's mean activation over the host's own atom missed those in measured activation energies of diffusion by 105% of their size.", "known_errors": "Sites differ, and one guest's barriers in one host scatter by a median 60% of their mean. A missed path leaves a barrier too high. Twice as many bowed paths from another seed moved 48 barriers by a mean of 0.000 eV (0.0% of their mean size). Going from the one k-point to the mesh moved 1309 barriers of voids and vacancies by a mean of 0.05 eV (5% of their mean size), and a 3×3×3 mesh then moved 16 voids' barriers by a mean of 0.02 eV (1% of their mean size). VASP's r²SCAN, on the same structures, differed from 23 barriers by a mean of 0.005 eV (0.5% of their mean size). The test of a top's order left 13 voids' barriers unchanged, 12 of them in metallic glasses. Three more, in trial cells of nitrides, gave no comparison, as the repeat found a lower start. No larger cell was tried.", "the_host": {"cells": "3 periodic cells with no surface, chosen from four or five for a low energy and no strong Bragg peak, though so small a cell can be partly ordered or demixed. Learned potentials quenched them from the melt (NEP89, under 1 GPa, at about 400 K/ps; PET-MAD-S 1.6 at about 200 K/ps), with springs to keep hot anions from pairing. The learned PET-MAD-S 1.6 annealed each briefly and kept whichever of 430 or more local disturbances, swaps of unlike atoms among them, lowered it, and r²SCAN relaxed it to about zero stress. Such a glass can still settle further, and a deposited film can be more porous, less pure or crystalline.", "atoms_in_a_cell": {"Mo": 56, "N": 56}, "in_r²SCAN_without_spin": {"density_g_cm3": 7.95, "one_cell's_rough_bulk_modulus_GPa": 240, "states_at_the_Fermi_level_per_eV_and_atom": 0.39, "mean_Bader_charges_e": {"Mo": 1.4, "N": -1.4}}}, "over_the_hops": {"on_Mo_sites": {"substitution_energy_eV": {"count": 4, "mean": {"PBEsol": 2.5, "RPBE": 2.34}, "r²SCAN's_range": [1.1, 3.59], "r²SCAN's_standard_error": 0.51, "methods'_agreement_beyond_0.05_eV": {"on_each_member's_sign": {"agree": 4, "disagree": 0}, "on_each_pair's_order": {"agree": 6, "disagree": 0}}}, "binding_to_the_vacancy_eV": {"count": 1, "mean": {"r²SCAN": 0.95, "PBEsol": 1.02, "RPBE": 0.93}, "methods'_agreement_beyond_0.05_eV": {"on_each_member's_sign": {"agree": 1, "disagree": 0}}}, "barrier_eV": {"count": 3, "mean": {"r²SCAN": 0.61, "PBEsol": 0.67, "RPBE": 0.59}, "r²SCAN's_range": [0.37, 0.92], "r²SCAN's_standard_error": 0.16, "methods'_agreement_beyond_0.05_eV": {"on_each_member's_sign": {"agree": 3, "disagree": 0}, "on_each_pair's_order": {"agree": 2, "disagree": 0, "too_close_to_tell": 1}}}, "activation_over_the_host's_own_atom_eV": {"count": 1, "mean": {"r²SCAN": -1.75, "PBEsol": -1.56, "RPBE": -1.81}, "methods'_agreement_beyond_0.05_eV": {"on_each_member's_sign": {"agree": 1, "disagree": 0}}}}}, "hops": [{"hop": 1, "cell": 1, "between_sites_of": "Mo", "no_binding": "Beside the vacancy the guest led to an arrangement that is lower for the host's own atom too, and that gain would count as binding.", "barrier_eV": {"r²SCAN": 0.92, "PBEsol": 0.94, "RPBE": 0.96}, "end_over_start_eV": {"r²SCAN": -0.96, "PBEsol": -1.02, "RPBE": -0.93}, "substitution_energy_eV": {"r²SCAN": 2.4, "PBEsol": 2.48, "RPBE": 2.39}, "barrier_of_the_host's_own_atom_eV": {"r²SCAN": 0.97, "PBEsol": 1.08, "RPBE": 1.12}, "vacancy's_formation_energy_with_no_guest_eV": {"PBEsol": 2.92, "RPBE": 2.32}, "log10_of_the_hop's_rate_per_s": {"100 °C": {"r²SCAN": 0.5, "PBEsol": 0.2, "RPBE": -0.1, "spread": 0.6}, "400 °C": {"r²SCAN": 6.3, "PBEsol": 6.1, "RPBE": 5.9, "spread": 0.4}}, "in_r²SCAN": {"with_no_vacancy": {"distance_from_the_site_Å": 0.7, "neighbours": {"Mo": {"count": 8, "shortest_Å": 2.64, "mean_Å": 2.9}, "N": {"count": 3, "shortest_Å": 2.02, "mean_Å": 2.06}}, "charge_e": -0.05, "volume_Å³": 16.5, "moment_μB": 0.0}, "at_the_start": {"neighbours": {"Mo": {"count": 7, "shortest_Å": 2.69, "mean_Å": 2.91}, "N": {"count": 4, "shortest_Å": 2.06, "mean_Å": 2.2}}, "charge_e": 0.06, "volume_Å³": 17.1, "moment_μB": 0.0, "cell's_moment_μB": 0.3, "atoms_near": "N 0.21 1.96 -0.59; N 0.64 -1.40 1.43; N -1.26 -1.68 -0.53; N 1.65 -1.38 -1.23; Mo 0.42 0.24 2.64; Mo -2.75 -0.38 0.02; Mo -1.17 1.55 -2.00; Mo 2.54 -1.19 0.70; Mo 1.63 2.27 0.78; Mo 0.67 -0.52 -2.97; N -2.68 1.56 -0.73; N 0.28 2.21 2.28; Mo -0.74 -2.96 1.11; Mo 3.00 0.46 -1.45; Mo -1.70 -1.51 -2.49; N -2.19 -1.74 1.93; N 3.41 0.69 0.54; Mo 0.35 -3.00 -1.84"}, "at_the_top": {"neighbours": {"Mo": {"count": 5, "shortest_Å": 2.55, "mean_Å": 2.75}, "N": {"count": 3, "shortest_Å": 2.02, "mean_Å": 2.16}}, "charge_e": 0.06, "volume_Å³": 17.0, "moment_μB": 0.0, "atoms_near": "N 0.57 -1.60 1.10; N 1.07 1.42 -1.16; N -1.88 1.08 -0.84; Mo 0.62 -0.04 2.47; Mo -2.52 -0.82 -0.26; Mo -0.72 1.24 -2.34; N 1.79 -1.37 -1.59; Mo 2.47 -1.35 0.39; N 0.60 1.91 2.05; N -1.43 -2.34 -0.94; Mo 2.02 2.04 0.62; N -2.16 -2.07 1.68; Mo -2.01 -0.38 2.75; Mo 0.89 -0.75 -3.27; Mo 2.97 0.58 -1.71; Mo -0.72 -3.30 0.84; Mo -1.60 -1.55 -2.74; N -3.26 0.72 1.28; N 3.55 0.47 0.25"}, "moving_most_across_the_top": "the guest", "at_the_end": {"neighbours": {"Mo": {"count": 8, "shortest_Å": 2.77, "mean_Å": 2.98}, "N": {"count": 3, "shortest_Å": 2.03, "mean_Å": 2.1}}, "charge_e": 0.0, "volume_Å³": 18.5, "moment_μB": 0.0}, "jump_Å": 2.51, "neighbours_left_behind": 7, "other_atoms_that_moved_over_1_Å": ["Mo 1.1"], "band": [[0.0, 0.0], [0.1, 0.44], [0.1, 0.73], [0.3, 0.7], [0.3, 0.59], [0.3, 0.73], [0.4], [1.1, 0.21], [1.7, -0.6], [1.9, -0.74], [2.5, -0.92]], "moved_with_spin": false, "rise_in_the_cell's_pressure_from_start_to_top_GPa": -0.46, "estimated_change_at_a_relaxed_volume_eV": {"barrier": -0.01}}}, {"hop": 2, "cell": 1, "between_sites_of": "Mo", "barrier_eV": {"r²SCAN": 0.37, "PBEsol": 0.56, "RPBE": 0.28}, "end_over_start_eV": {"r²SCAN": -0.3, "PBEsol": -0.18, "RPBE": -0.19}, "substitution_energy_eV": {"r²SCAN": 3.59, "PBEsol": 3.53, "RPBE": 3.35}, "binding_to_the_vacancy_eV": {"r²SCAN": 0.95, "PBEsol": 1.02, "RPBE": 0.93}, "activation_over_the_host's_own_atom_eV": {"r²SCAN": -1.75, "PBEsol": -1.56, "RPBE": -1.81}, "barrier_of_the_host's_own_atom_eV": {"r²SCAN": 1.17, "PBEsol": 1.1, "RPBE": 1.17}, "vacancy's_formation_energy_with_no_guest_eV": {"r²SCAN": 1.93, "PBEsol": 2.22, "RPBE": 1.52}, "log10_of_the_hop's_rate_per_s": {"100 °C": {"r²SCAN": 7.9, "PBEsol": 5.4, "RPBE": 9.1, "spread": 3.7}, "400 °C": {"r²SCAN": 10.4, "PBEsol": 9.0, "RPBE": 11.0, "spread": 2.0}}, "in_r²SCAN": {"with_no_vacancy": {"distance_from_the_site_Å": 0.2, "neighbours": {"Mo": {"count": 6, "shortest_Å": 2.64, "mean_Å": 2.86}, "N": {"count": 4, "shortest_Å": 2.1, "mean_Å": 2.13}}, "charge_e": 0.36, "volume_Å³": 14.9, "moment_μB": 0.0}, "at_the_start": {"neighbours": {"Mo": {"count": 5, "shortest_Å": 2.69, "mean_Å": 3.04}, "N": {"count": 4, "shortest_Å": 2.07, "mean_Å": 2.09}}, "charge_e": 0.68, "volume_Å³": 16.2, "moment_μB": 0.0}, "at_the_top": {"neighbours": {"Mo": {"count": 4, "shortest_Å": 2.78, "mean_Å": 2.98}, "N": {"count": 4, "shortest_Å": 2.03, "mean_Å": 2.19}}, "charge_e": 0.52, "volume_Å³": 17.7, "moment_μB": 0.0}, "moving_most_across_the_top": "the guest", "at_the_end": {"neighbours": {"Mo": {"count": 6, "shortest_Å": 2.7, "mean_Å": 2.92}, "N": {"count": 4, "shortest_Å": 2.08, "mean_Å": 2.15}}, "charge_e": 0.5, "volume_Å³": 16.1, "moment_μB": 0.0}, "jump_Å": 2.66, "neighbours_left_behind": 8, "other_atoms_that_moved_over_1_Å": [], "band": [[0.0, 0.0], [0.1, 0.12], [0.7], [1.3, -0.12], [1.3, 0.03], [1.5, -0.13], [2.2, -0.09], [2.3, -0.36], [2.4, -0.16], [2.6, -0.22], [2.7, -0.18]], "band's_warnings": ["neb_end_point"], "moved_with_spin": false, "rise_in_the_cell's_pressure_from_start_to_top_GPa": 0.7, "estimated_change_at_a_relaxed_volume_eV": {"barrier": 0.0}}}, {"hop": 3, "cell": 2, "between_sites_of": "Mo", "no_binding": "Beside the vacancy the guest led to an arrangement that is lower for the host's own atom too, and that gain would count as binding.", "doubts": ["Some of these results are doubtful; see the notes after them."], "barrier_eV": {"r²SCAN": 0.54, "PBEsol": 0.51, "RPBE": 0.52}, "substitution_energy_eV": {"r²SCAN": 1.1, "PBEsol": 1.17, "RPBE": 1.12}, "barrier_of_the_host's_own_atom_eV": {"r²SCAN": 1.79, "PBEsol": 1.87, "RPBE": 1.65}, "vacancy's_formation_energy_with_no_guest_eV": {"r²SCAN": 1.06, "PBEsol": 1.34, "RPBE": 0.83}, "log10_of_the_hop's_rate_per_s": {"100 °C": {"r²SCAN": 5.6, "PBEsol": 6.0, "RPBE": 5.9, "spread": 0.4}, "400 °C": {"r²SCAN": 9.1, "PBEsol": 9.3, "RPBE": 9.3, "spread": 0.2}}, "host_settled_by_eV": {"r²SCAN": 0.22}, "in_r²SCAN": {"with_no_vacancy": {"distance_from_the_site_Å": 0.5, "neighbours": {"Mo": {"count": 7, "shortest_Å": 2.7, "mean_Å": 2.97}, "N": {"count": 3, "shortest_Å": 2.06, "mean_Å": 2.11}}, "charge_e": -0.06, "volume_Å³": 17.7, "moment_μB": 0.0, "cell's_moment_μB": 0.3}, "at_the_start": {"neighbours": {"Mo": {"count": 5, "shortest_Å": 2.6, "mean_Å": 2.86}, "N": {"count": 2, "shortest_Å": 2.0, "mean_Å": 2.05}}, "charge_e": 0.04, "volume_Å³": 19.3, "moment_μB": 0.0, "atoms_near": "N -0.21 -1.97 0.27; N -0.18 2.08 -0.17; Mo -2.03 -1.27 1.02; N -0.45 0.50 -2.54; Mo 1.55 2.00 0.85; Mo -1.39 1.82 1.50; N -2.68 0.63 0.58; N 1.30 -1.60 -1.97; Mo -2.22 -0.32 -2.03; N 2.64 -1.77 0.78; Mo 0.50 2.49 -2.08; N 2.11 0.68 2.48; Mo 0.24 -3.24 -1.32; N -1.31 -1.83 2.76"}, "at_the_top": {"neighbours": {"Mo": {"count": 5, "shortest_Å": 2.63, "mean_Å": 2.84}, "N": {"count": 2, "shortest_Å": 2.2, "mean_Å": 2.25}}, "charge_e": -0.19, "volume_Å³": 19.9, "moment_μB": 0.0, "cell's_moment_μB": 0.6}, "moving_most_across_the_top": "the guest", "jump_Å": 1.55, "neighbours_left_behind": 4, "other_atoms_that_moved_over_1_Å": [], "band": [[0.0, 0.0], [0.0, -0.01], [0.1, 0.2], [0.2, 0.46], [0.3, 0.59], [0.5, 0.38], [0.6, 0.3], [0.6, -0.02], [1.2, -0.66], [1.6], [1.6, -0.88]], "band's_warnings": ["neb_end_point"], "other_bands'_tops_eV": ["0.59"], "moved_with_spin": false, "rise_in_the_cell's_pressure_from_start_to_top_GPa": -0.42, "estimated_change_at_a_relaxed_volume_eV": {"barrier": 0.0}}, "notes_on_the_results": {"doubts": ["At the start, a host atom lies over 1 Å from its place in the hop of the host's own atom.", "At the end, a host atom lies over 1 Å from its place in the hop of the host's own atom."]}}, {"hop": 4, "cell": 3, "between_sites_of": "Mo", "no_barrier": "Beside this guest, a host atom (Mo) moved into the vacancy, so the guest doesn't make this hop.", "no_binding": "The vacancy didn't stay open beside this guest.", "substitution_energy_eV": {"PBEsol": 2.84, "RPBE": 2.49}, "barrier_of_the_host's_own_atom_eV": {"r²SCAN": 1.16, "PBEsol": 1.19, "RPBE": 1.07}, "vacancy's_formation_energy_with_no_guest_eV": {"PBEsol": 1.6, "RPBE": 0.71}, "in_r²SCAN": {"with_no_vacancy": {"distance_from_the_site_Å": 0.5, "neighbours": {"Mo": {"count": 8, "mean_Å": 2.93}, "N": {"count": 3, "shortest_Å": 2.01, "mean_Å": 2.08}}, "charge_e": 0.12, "volume_Å³": 16.2, "moment_μB": 0.0}, "at_the_start": {"neighbours": {"Mo": {"count": 5, "shortest_Å": 2.75, "mean_Å": 2.94}, "N": {"count": 2, "shortest_Å": 1.96, "mean_Å": 1.98}}, "charge_e": 0.12, "volume_Å³": 20.4, "moment_μB": 0.0, "atoms_near": "N 1.21 0.43 1.48; N -1.06 -0.41 -1.65; Mo 1.26 -2.28 -0.88; Mo -2.60 -0.71 -0.58; N -1.82 1.07 1.88; N -2.13 -1.60 1.11; Mo 1.21 -1.39 2.22; N 1.70 -1.09 -2.32; Mo -0.08 1.31 2.80; N -0.49 -3.05 -0.42; Mo -1.56 1.64 -2.29; N 1.51 2.86 0.35; N 0.33 1.59 -2.92; Mo -0.02 -0.66 -3.39; N 1.76 -2.85 0.90; N -2.01 2.87 -0.65"}}}], "run_times": ["r²SCAN relaxations and elastic bands in our DFT code, for a hop into a vacancy, 8 runs (111 atoms): 52 to 132 s each on one H100.", "searches for lower electronic states, and single points in r²SCAN, PBEsol and RPBE, in our DFT code, 7 runs (111 to 112 atoms): 1,037 to 4,581 s each on 16 vCPUs (AMD EPYC, Intel Xeon).", "a search for paths on the learned potential PET-MAD-S 1.6, 4 runs (111 atoms): 573 to 855 s each on 4 vCPUs (AMD EPYC, Intel Xeon).", "searches for lower electronic states, and single points in r²SCAN, PBEsol and RPBE, in our DFT code, 9 runs (111 to 112 atoms): 36 to 180 s each on one H100.", "r²SCAN relaxations in our DFT code, of a guest on the host's site, 4 runs (112 atoms): 394 to 970 s each on 8 vCPUs (Intel Xeon).", "r²SCAN relaxation of an element's crystal in our DFT code, 2 runs (1 atoms): 10 to 17 s each on 8 vCPUs (AMD EPYC).", "PBEsol relaxation of an element's crystal in our DFT code, 2 runs (1 atoms): 7 to 13 s each on 8 vCPUs (AMD EPYC).", "RPBE relaxation of an element's crystal in our DFT code, 2 runs (1 atoms): 7 to 13 s each on 8 vCPUs (AMD EPYC)."]}